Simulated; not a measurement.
{"formula": "Tl3Y2ScTe6", "space_group": "C2/m", "property": "Bader charges", "method": {"name": "r²SCAN+rVV10, with Bader's analysis of the density", "program": "our DFT code", "known_error": "In our tests on over 100 crystals, our DFT code's and VASP's mean charges of an element differed by 0.01 e in the median, and by about 0.3 e at most, in perchlorates, where our DFT code's match a calculation with all the electrons."}, "notes": ["A Bader charge is not an oxidation state: in a salt it's usually smaller, and in an alloy it also counts how the atoms share the space.", "Our own script averages the atoms' charges, and gives any maximum of the density on a bond between two like atoms of a non-metal or metalloid to those atoms.", "The values leave out spin–orbit coupling.", "The remaining notes are on the crystal's structure and ground state.", "Without spin–orbit coupling, a narrow gap in r²SCAN+rVV10 of a compound of Sb, Te, Hg or Tl can be too wide as well as too narrow.", "With spin–orbit coupling a gap in r²SCAN+rVV10 is usually too narrow, so it needn't be nearer the real one than the gap without."], "structure": {"cell": {"a": 7.544, "b": 13.057, "c": 8.451, "beta": 107.3}, "sites": [["Tl", "2a", 0, 0, 0], ["Tl", "4g", 0, 0.3286, 0], ["Y", "4h", 0, 0.166, 0.5], ["Sc", "2d", 0, 0.5, 0.5], ["Te", "4i", 0.2499, 0, 0.7148], ["Te", "8j", 0.2309, 0.3392, 0.7106]], "relaxed_in": "r²SCAN+rVV10", "starting_structure": "a calculated one from the Alexandria database"}, "values": {"mean_charges_e": {"Tl": 0.5, "Y": 1.85, "Sc": 1.71, "Te": -1.15}, "mean_basin_volumes_Å3": {"Tl": 31.6, "Y": 16.5, "Sc": 12.2, "Te": 42.9}}, "ground_state": {"method": "r²SCAN+rVV10", "program": "our DFT code", "energy_above_hull_meV_per_atom": 5, "magnetic_order": "none"}, "run_times": {"this_property": ["Our DFT code, r²SCAN+rVV10 single point with Bader charges (12 atoms, 100 k-points): 14 s on 16 vCPUs (Intel Xeon)."]}}